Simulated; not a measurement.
{"formula": "InGeTe3", "space_group": "P-31m", "property": "point defect", "of": {"defect": "Se on Te's site"}, "method": {"name": "HSE06 supercell at one k-point, with the atoms held where r²SCAN+rVV10 left them after a search in PBEsol, and corrected for its size", "program": "VASP 6.6.1, with our DFT code for the band gap and the permittivities, and pydefect 0.10.1 for the correction", "known_error": "This sort of defect wasn't checked systematically, but donors' levels deeper than 0.1 eV were 0.3 eV from measured ones on average, and anion vacancies' 0.5 eV."}, "notes": ["Charges from +2 to −2 were calculated, in a supercell of 50 atoms whose images lie 10.2 Å apart. There, at one mean-value k-point, away from Γ, VASP relaxed 15 defect structures with PBEsol, and then, with r²SCAN+rVV10, the best at each charge that the defect held. A relaxation stops, often at its first step in the second functional, once it is predicted to gain under 4 meV more in the first or 8 meV in the second, and that gain is counted. One that runs out of steps may have up to 50 meV left. The size correction (after Kumagai and Oba) uses a static permittivity of 10 to 22 by axis.", "An electron that might trap itself beside it wasn't sought. Only the nearest neighbours are listed, so longer bonds may be left out.", "The remaining notes are on the crystal's structure and ground state.", "Without spin–orbit coupling, a narrow gap in r²SCAN+rVV10 of a compound of Sb, Te, Hg or Tl can be too wide as well as too narrow.", "With spin–orbit coupling a gap in r²SCAN+rVV10 is usually too narrow, so it needn't be nearer the real one than the gap without."], "values": {"host_band_gap_eV": 1.05, "stable_charges": [0], "transition_levels": []}, "structure": {"cell": {"a": 7.145, "c": 7.215}, "sites": [["In", "2c", "1/3", "2/3", 0], ["Ge", "2e", 0, 0, 0.1667], ["Te", "6k", 0.3468, 0, 0.2639]], "relaxed_in": "r²SCAN+rVV10", "starting_structure": "a calculated one, made by putting other elements into a structure from the Materials Project or the Crystallography Open Database and relaxing it with the learned potential PET-OMat"}, "ground_state": {"method": "r²SCAN+rVV10", "program": "our DFT code", "energy_above_hull_meV_per_atom": 0, "magnetic_order": "none"}, "notes_on_the_results": {"notes": ["VASP then ran HSE06 on one of the defect's structures and on the perfect cell, with the atoms held. Those are the states that were stable in r²SCAN or might become so, and the hybrid hasn't tested any other charge. The valence-band top is the perfect cell's highest level, moved by r²SCAN's step from its k-point to the true top, and the gap of 1.1 eV is HSE06's by our DFT code. These values leave out spin–orbit coupling, which narrows the ground state's gap by 0.24 eV.", "The defect is neutral at every Fermi level, with no level found in the gap. No positive state was found to be stable in the gap. No negative state was found to be stable in the gap.", "Counting from the valence-band top, the study from r²SCAN+rVV10's energies, in the same gap, has no level in the gap.", "At a charge of 0, it has 1 Ge at 2.38 Å and 2 In at 2.87 Å, where Te had 1 Ge at 2.58 Å and 2 In at 3.01 Å."]}, "run_times": {"this_property": ["Our DFT code, r²SCAN single point, 2 runs (10 atoms): 10 s (4×4×4 k-mesh) and 15 s (150 k-points) on 4 vCPUs (AMD EPYC).", "Our DFT code, r²SCAN single point with band energies (10 atoms, 81 k-points, bands at 65 k-points): 20 s on 16 vCPUs (Intel Xeon).", "Our DFT code, r²SCAN single point with band energies, 4 runs (10 atoms): from 11 s (4×4×4 k-mesh, bands at 4 k-points) to 24 s (81 k-points, bands at 54 k-points) on 4 vCPUs (AMD EPYC), summing to 68 s.", "Our DFT code, HSE06 single point with band energies (10 atoms, 4×4×4 k-mesh, bands at 5 k-points): 2.1 min on 16 vCPUs (AMD EPYC).", "Our DFT code, r²SCAN DFPT Γ-point phonons, permittivity and Born charges with their ground state (10 atoms, 81 k-points, further k-points of its own for the field's response): 75 s on 16 vCPUs (AMD EPYC).", "pydefect, finite-size charge corrections, 12 runs: 2 s each on 4 vCPUs, summing to 24 s.", "Its runs, timed or not, include those on the perfect crystal, and the semilocal search for the defect's structures."]}}